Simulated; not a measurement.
{"formula": "KZn4(BO3)3", "space_group": "P2/c", "property": "the band gap in LAK, TASK, mTASK or HLE17, semilocal stand-ins for a hybrid", "method": {"name": "a meta-GGA made for gaps, starting from the crystal as relaxed in r²SCAN", "program": "VASP 6.6.1", "settings": {"functional": "HLE17"}, "run_in": "HLE17", "in_general": "Each meta-GGA is self-consistent on the ground state's structure and magnetic order, without spin–orbit coupling. Against measured gaps, our mean signed errors for s–p semiconductors and for insulators over 4.5 eV were: TASK +0.1 and −0.5 eV, mTASK +0.4 and +0.5, LAK −0.2 and −2.4, HLE17 −0.3 and −1.7, and r²SCAN −0.6 and −2.5. All were low for oxides with empty d shells, and TASK averaged −0.7 in oxides and fluorides. VASP gives the levels, and our own scripts find the band edges. Any check in GPAW calls Libxc through a wrapper of our own for LAK and HLE17, and makes some of its PAW files afresh.", "caveats": ["HLE17's authors scaled its exchange and correlation empirically, partly to match semiconductors' measured band gaps, and this crystal may have been among those used."]}, "values": {"band_gap_in_HLE17_in_eV": 4.39, "excess_of_the_least_direct_gap_over_the_band_gap_in_HLE17_in_eV": 0.06}, "structure": {"cell": {"a": 6.891, "b": 4.99, "c": 12.508, "beta": 92.81}, "sites": [["K", "2e", 0, 0.2012, 0.25], ["Zn", "4g", 0.208, 0.337, 0.5601], ["Zn", "4g", 0.4881, 0.1515, 0.1231], ["B", "2f", 0.5, 0.6557, 0.25], ["B", "4g", 0.1868, 0.1507, 0.9502], ["O", "2f", 0.5, 0.3793, 0.25], ["O", "4g", 0.039, 0.2497, 0.8882], ["O", "4g", 0.2576, 0.1091, 0.4337], ["O", "4g", 0.2742, 0.2943, 0.0347], ["O", "4g", 0.4072, 0.2066, 0.6674]], "relaxed_in": "r²SCAN", "starting_structure": "a measured one from the Crystallography Open Database"}, "notes_on_the_results": {"notes": ["Band gap in HLE17, by VASP, on the structure that r²SCAN gave: 4.39 eV, indirect, from the zone-boundary point k = (0.5, 0.5, 0) to Γ. The least direct gap is 4.45 eV, at Γ. Here k is in the reciprocal axes of the conventional cell.", "Band gap in r²SCAN itself, by our DFT code in the ground state: 3.43 eV, indirect, from the zone-boundary point k = (0.5, 0.5, −0.5) to Γ."]}, "run_times": {"this_calculation": ["VASP, HLE17 ground state and band-edge search (34 atoms, 24 k-points): 51 min on 16 vCPUs (AMD EPYC)."]}}